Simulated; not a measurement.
{"formula": "Ni2RhZnN", "space_group": "P4/mmm", "property": "plasma frequency and Fermi velocity", "method": {"name": "r²SCAN", "program": "The DFT code and BoltzTraP2 26.3.1", "known_error": "In our tests on 28 metals, its plasma frequencies missed the measured ones by 13% in the median and were mostly too high, most of all in the magnets Fe and FeSn, at 1.7 and 2.6 times the measured."}, "notes": ["BoltzTraP2 interpolated the bands from 324 irreducible k-points. The sums over the Fermi surface are at 300 K, without spin–orbit coupling. The plasma frequency is Drude's, unscreened. All electrons are taken to have one mean free path λ, which isn't calculated. Correlations that make electrons heavier are left out."], "values": {"plasma_frequency_eV": 4.41, "rms_fermi_velocity_1e5_m_per_s": 3.36, "resistivity_times_mean_free_path_1e-16_ohm_m2": 9.03, "lowest_plasma_frequency_eV": 4.19, "highest_plasma_frequency_eV": 4.83, "resistivity_times_mean_free_path_along_best_axis_1e-16_ohm_m2": 7.68, "resistivity_times_mean_free_path_along_worst_axis_1e-16_ohm_m2": 9.9}, "structure": {"cell": {"a": 3.718, "c": 4.047}, "sites": [["Ni", "2e", 0, 0.5, 0.5], ["Rh", "1a", 0, 0, 0], ["Zn", "1c", 0.5, 0.5, 0], ["N", "1b", 0, 0, 0.5]], "relaxed_in": "r²SCAN", "starting_structure": "a calculated one from the Alexandria database"}, "ground_state": {"method": "r²SCAN", "program": "dft", "energy_above_hull_meV_per_atom": 56, "magnetic_order": "none"}, "notes_on_the_results": {"notes": ["The plasma frequency is 4.19 eV in the ab plane and 4.83 along c, with a root mean square of 4.41. On their own k-mesh, these sums have 0.74 states per eV and atom at the Fermi level.", "The resistivity times λ is 9.90 × 10⁻¹⁶ Ω m² in the ab plane and 7.68 along c, with a harmonic mean of 9.03."]}, "run_times": {"this_property": ["r²SCAN single point with band energies, 3 runs (5 atoms, 768 k-points): from 11 s (bands at 135 k-points) to 15 s (bands at 320 k-points) on 4 vCPUs, summing to 39 s.", "BoltzTraP2, band interpolation and Boltzmann transport, 2 runs (5 atoms, 4 bands): 4 s (135 irreducible k-points) and 4 s (324 irreducible k-points) on 4 vCPUs (Intel Xeon).", "Together these used 3.1 vCPU-minutes."]}}